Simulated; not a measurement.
{"formula": "La3Ir0.625Ta0.375O7", "space_group": "Cmcm", "property": "random alloy", "of": {"alloy": "La3Ir1-xTaxO7", "x": 0.375}, "method": {"name": "r²SCAN on a special quasirandom cell of 88 atoms, at 0 K and without the entropy of mixing; the gap is HSE06's without spin–orbit coupling, from that cell's highest filled level to its lowest empty one", "program": "The DFT code, and icet 4.0 for the arrangement", "known_error": "In our one test on a magnet of a 4d or 5d metal HSE06's gap was about 2 eV wider than the measured one, and in 44 magnetic insulators of 3d metals it missed by 0.7 eV on average."}, "notes": ["The gap is that of one small arrangement, whose outermost levels may lie on a few atoms, so it can differ in a larger cell.", "In our tests two codes' mixing energies differed by up to 1.3 meV per atom, which here would be 0.06 eV in the interaction parameter.", "Without a U, r²SCAN's gap in a compound with moments on an open d shell can be several times too narrow, or missing.", "HSE06 can hold up the moments of an open d shell, and open a false gap in a compound that is really a metal, or make a real gap far too wide.", "r²SCAN can choose the wrong magnetic order for an end member, or give one to a crystal that really has none.", "Spin–orbit coupling is left out, though it is strong on Ir, and can change or remove the moments, and with them the order and any gap.", "The cell holds only 3 Ta atoms, so it is a rough stand-in for a random alloy.", "The distances are means over each shared site's 6 nearest atoms.", "The formation energy is relative to double hcp La, fcc Ir, bcc Ta and O₂ molecules."], "values": {"band_gap_eV": 1.68, "mixing_energy_meV_per_atom": 0.3, "interaction_parameter_eV_per_shared_site": 0.014, "formation_energy_eV_per_atom": -3.155, "net_spin_moment_μB_per_atom": null, "mean_sizes_of_spin_moments_in_atomic_spheres_μB": {"Ir": 0.79, "O": 0.05}, "density_g_per_cm3": 7.33, "volume_Å3_per_atom": 14.75, "volume_above_vegards_law_percent": 0.4, "mean_nearest_neighbour_distances_Å": {"Ir–O": 1.98, "Ta–O": 2.0}}, "structure": {"cell": {"a": 11.187, "b": 7.554, "c": 7.682}, "sites": [["La", "4a", 0, 0, 0], ["La", "8g", 0.2231, 0.308, 0.25], [{"Ir": 0.625, "Ta": 0.375}, "4b", 0, 0.5, 0], ["O", "4c", 0, 0.4227, 0.25], ["O", "8g", 0.131, 0.0287, 0.25], ["O", "16h", 0.1245, 0.3194, 0.5386]], "relaxed_in": "r²SCAN", "starting_structure": "one between the relaxed La3IrO7 and La3TaO7, both begun in the structure of La3IrO7, which is a calculated one from the Materials Project"}, "ground_state": {"method": "r²SCAN", "program": "dft", "energy_above_hull_meV_per_atom": 0}, "notes_on_the_results": {"notes": ["By a learned potential, La3IrO7 would distort in this structure and gain 2 meV per atom. Its energy and volume leave that out, while the alloy's cell was free to distort, so the mixing energy may be too low, and the departure from Vegard's law may be the distortion's.", "By a learned potential, La3TaO7 would distort in this structure and gain 2 meV per atom. Its energy and volume leave that out, while the alloy's cell was free to distort, so the mixing energy may be too low, and the departure from Vegard's law may be the distortion's.", "The cell's spins were started in the antiferromagnetic order that was found for La3IrO7. No other start was tried, so a lower state may exist, and a real alloy's spins may be disordered. The mixing energy is taken from each end member's own lowest state, which for La3TaO7 has no moments.", "The cell's net moment of 0.02 μB per atom doesn't count as a value, since it depends on how this one arrangement shares the atoms between the two directions of spin.", "The structure is the supercell's average, in La3IrO7's symmetry, and the atoms lie up to 0.33 Å from its sites. A learned potential took the relaxation's first steps, and DFT finished it."]}, "run_times": {"this_property": ["r²SCAN single point, 2 runs (22 atoms): 17 s (96 k-points, light settings) and 27 s (36 k-points, spin-polarised) on 4 vCPUs (AMD EPYC).", "r²SCAN single point, 16 runs (spin-polarised): from 9 s (22 atoms, 96 k-points, light settings) to 61 s (44 atoms, 160 k-points) on 16 vCPUs (AMD EPYC), summing to 6.2 min.", "r²SCAN relaxation, 2 runs (spin-polarised): 24 s (44 atoms, 36 k-points, 4 steps) and 33 s (22 atoms, 128 k-points, 8 steps) on 16 vCPUs (AMD EPYC).", "r²SCAN single point with band energies, 3 runs (44 atoms, 160 k-points, spin-polarised): from 72 s (bands at 17 k-points) to 2.2 min (bands at 65 k-points) on 16 vCPUs, summing to 5.0 min.", "r²SCAN single point with band energies (44 atoms, 24 k-points, bands at 12 k-points, spin-polarised): 88 s on 4 vCPUs (Intel Xeon Platinum 8488C).", "r²SCAN+SOC single point with band energies (44 atoms, 24 k-points, bands at 12 k-points): 11 min on 16 vCPUs (AMD EPYC).", "The learned potential PET-MAD, first guess at the structure, which DFT may not use (22 atoms): 14 s on 4 vCPUs (Intel Xeon).", "r²SCAN single point, 3 runs (22 atoms): from 24 s (36 k-points, spin-polarised) to 25 s (128 k-points) on 4 vCPUs (Intel Xeon), summing to 74 s.", "r²SCAN single point (88 atoms, 45 k-points, spin-polarised): 5.6 min on 16 vCPUs (Intel Xeon).", "r²SCAN relaxation, 2 runs: 12 s (22 atoms, 36 k-points, 5 steps) and 3.3 min (88 atoms, 18 k-points, spin-polarised, 4 steps) on 16 vCPUs (Intel Xeon).", "r²SCAN relaxation (22 atoms, 16 k-points, 5 steps): 16 s on 4 vCPUs (Intel Xeon).", "r²SCAN single point with band energies, 4 runs: from 13 s (22 atoms, 36 k-points, bands at 32 k-points) to 17 min (88 atoms, 45 k-points, bands at 86 k-points, spin-polarised) on 16 vCPUs (Intel Xeon), summing to 31 min.", "The learned potential PET-OMat, relaxations of the shaken end members, with the choice of their supercell (88 atoms): 1.9 min on 4 vCPUs (AMD EPYC).", "icet and the learned potential PET-OMat, search for a special quasirandom structure, and its relaxation to start DFT from (88 atoms): 84 s on 4 vCPUs (AMD EPYC).", "r²SCAN relaxation, unconverged (88 atoms, 18 k-points, spin-polarised, 6 steps): 10 min on 16 vCPUs (Intel Xeon).", "HSE06 single point with band energies (88 atoms, 6 k-points, bands at 3 k-points, spin-polarised): 4.1 min on 32 vCPUs (AMD EPYC).", "Together these used 22 vCPU-hours.", "Of these, the runs added for a random alloy's supercell (methods run: r²SCAN, a learned potential, HSE06) used 19 vCPU-hours.", "A calculation may also rest on runs that weren't added for it.", "Its runs, timed or not, include those on its pure end members."]}}